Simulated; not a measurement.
{"formula": "Y2Au2Sn", "space_group": "P4/mbm", "property": "optical response and colour of a metal", "method": {"name": "r²SCAN", "program": "dft", "known_error": "In our tests on 21 metals, its reflectance near 633 nm missed the measured one by 4 percentage points in the median, but by 19 to 28 in copper, TiN and AuAl₂, and in an earlier test by 38 in VN."}, "notes": ["The spectrum is that of independent particles, without local fields or spin–orbit coupling. The free electrons' damping isn't calculated, but taken as 0.1 eV. The transitions between bands are smeared by 0.1 eV, and their lifetimes, which would smooth peaks and dips, are left out.", "A reflectance is a flat surface's at normal incidence, and the colour is that of its mirror reflection in daylight. They and ε are means over polarisations. The film is free-standing and has that mean ε, and the sunlight is AM1.5G. The sphere is far smaller than the wavelength, and a value for a range is a mean over photon energy.", "r²SCAN puts the filled d bands of Au too high, so any transitions from them begin too low, in a true metal by some tenths of an eV.", "The lowest plasmon is taken as the first energy at which ε₁ rises through zero with an ε₂ under 2, or under 5 if that zero is sharp. The strongest peak of energy loss can lie far higher. Over 8 eV ε₁ often grazes zero, so the plasmon can be many eV wide, and another zero could have counted. Its energy hasn't been tested against measurement."], "values": {"unscreened_plasma_energy_of_free_electrons_eV": 4.34, "least_unscreened_plasma_energy_over_polarisations_eV": 3.05, "polarisation_of_plasmon_and_onset": "along c", "lowest_plasmon_eV": 13.31, "interband_onset_eV": null, "reflectance_percent": {"450 nm": 55, "550 nm": 61, "633 nm": 62, "650 nm": 61}, "permittivity_at_633_nm": {"ε1": -1.1, "ε2": 24}, "interband_ε2": {"0.5 eV": 39, "0.75 eV": 48, "1 eV": 37, "1.25 eV": 29, "1.5 eV": 24, "2 eV": 23, "3 eV": 13, "5 eV": 5.7}, "plasmonic_quality_−ε1/ε2_at_633_nm": 0.05, "colour_CIELAB": {"L*": 82, "a*": 1, "b*": 5, "C*": 5}, "sunlight_absorbed_by_an_opaque_piece_percent": 37, "daylight_through_a_10_nm_film_percent": 23, "width_of_hyperbolic_range_eV": 0.0, "absorption_of_a_small_sphere_in_water_um2_per_um3": {"400 to 700 nm": 17, "700 to 1350 nm": 4.0}, "mean_interband_ε2_from_800_to_2500_nm": 35}, "structure": {"cell": {"a": 7.86, "c": 3.794}, "sites": [["Y", "4g", 0.1703, 0.6703, 0], ["Au", "4h", 0.3727, 0.8727, 0.5], ["Sn", "2b", 0, 0, 0.5]], "relaxed_in": "r²SCAN", "starting_structure": "a calculated one from the Open Quantum Materials Database"}, "ground_state": {"method": "r²SCAN", "program": "dft", "energy_above_hull_meV_per_atom": 40, "magnetic_order": "none"}, "notes_on_the_results": {"notes": ["The free electrons' plasma energy is 4.34 eV (3.0 across c and 6.2 along c). The plasmon is given for light polarised along c, where the crystal conducts best. That polarisation's ε₁ first rises through zero at 5.82 eV, but with an ε₂ of 4.0 that is too damped to count as a plasmon. With such a loss a zero counts only if its width is under a fifth of its energy, and this one's width is more than that energy. The lowest zero that is sharp, or has little loss, is the plasmon at 13.31 eV.", "Up to 8 eV, the mean ε₂ of the transitions between bands has a local peak of 49 at 0.8 eV. For light polarised along c, the ε₂ of the transitions between bands is already over 1 at 0.3 eV, the lowest energy that is looked at, so no onset is given. A clear window, in which it stays under 1 just above the plasmon, is looked for only where the plasmon lies under 5 eV.", "At 633 nm, by axis, ε is 3.7 + 30i across c and −11 + 11i along c. Depending on the polarisation, it reflects 58% across c and 69% along c, a contrast of 11 points.", "The absorption of a small sphere of it in water has no strong, clear peak between 0.5 and 5 eV, but rises to 84 μm² per μm³ by 5 eV. The sphere's plasmon needs ε₁ near −3.5 and a small ε₂.", "From 0.42 eV to 2.04 eV, ε₁ is negative for one polarisation and positive for another, and that is the widest of several such stretches. But to count as hyperbolic it has to be larger in size than ε₂ in both, and no such range is 0.05 eV wide. Within that stretch it comes nearest at 0.64 eV, where ε is 27 + 40i across c and −71 + 60i along c."]}, "run_times": {"this_property": ["r²SCAN single point with independent-particle optics (10 atoms, 252 k-points, 63-point k-mesh for the optics, 164 bands, k·p interpolation between the k-points): 2.6 min on 4 vCPUs (Intel Xeon)."]}}